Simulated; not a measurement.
{"formula": "Al2SnO(BO3)2", "space_group": "R32", "property": "electric field gradients and quadrupole couplings", "method": {"name": "r²SCAN", "program": "dft", "known_error": "In our tests on 74 crystals, 83 quadrupole couplings of various elements lay typically 10% from the measured ones, and within 25% four times in five, though small ones can be far off."}, "notes": ["The gradients are for atoms at rest. Vzz is the tensor's principal value of largest size. A coupling is the size of eQVzz/h, for the isotope's tabulated quadrupole moment Q (Stone, IAEA, INDC(NDS)-0833, 2021). A site's number counts its element's sites in the structure's order.", "Spin–orbit coupling is left out, which can move the gradients at and beside Sn. In our tests it moved some heavy elements' by next to nothing, and Bi's in Bi₂Se₃ by over half.", "The remaining notes are on the crystal's structure and ground state.", "The gap in r²SCAN is typically 20 to 30% too narrow, by our tests."], "caution": "Some of these results are doubtful; see the notes after them.", "structure": {"cell": {"a": 4.888, "c": 24.153}, "sites": [["Al", "6c", 0, 0, 0.4305], ["Sn", "3a", 0, 0, 0], ["B", "6c", 0, 0, 0.2648], ["O", "3b", 0, 0, 0.5], ["O", "18f", 0.0306, 0.6147, 0.9335]], "relaxed_in": "r²SCAN", "starting_structure": "a calculated one from the Open Quantum Materials Database"}, "values": {"sites": {"Al": {"Vzz_1e21_V_per_m2": -3.04, "asymmetry": 0.0, "Vzz_axis": "along c (towards a neighbouring O)", "isotope": "27Al", "quadrupole_coupling_size_MHz": 10.8, "highest_NQR_line_MHz": 3.23}, "Sn": {"Vzz_1e21_V_per_m2": -4.93, "asymmetry": 0.0}, "B": {"Vzz_1e21_V_per_m2": 2.68, "asymmetry": 0.0, "isotope": "11B", "quadrupole_coupling_size_MHz": 2.63, "highest_NQR_line_MHz": 1.32}, "O1": {"Vzz_1e21_V_per_m2": 4.29, "asymmetry": 0.0, "isotope": "17O", "quadrupole_coupling_size_MHz": 2.65, "highest_NQR_line_MHz": 0.796}, "O2": {"Vzz_1e21_V_per_m2": -6.2, "asymmetry": 0.98, "isotope": "17O", "quadrupole_coupling_size_MHz": 3.84, "highest_NQR_line_MHz": 1.02}}}, "ground_state": {"method": "r²SCAN", "program": "dft", "energy_above_hull_meV_per_atom": 118, "magnetic_order": "none"}, "notes_on_the_results": {"notes": ["By Löwdin's projections, Al's p orbital along the axis of Vzz holds 0.40 electrons, and the two across it 0.37 each on average. These counts move charge from anions to cations, so they compare only between sites with like neighbours, and to about 0.03 electron. In our tests an imbalance of under 0.2 electron followed the gradient poorly.", "Where the asymmetry is near 1, Vzz's sign and axis say little."]}, "run_times": {"this_property": ["r²SCAN single point with electric field gradients (12 atoms, 256 k-points): 10 s on 4 vCPUs (AMD EPYC).", "r²SCAN single point (12 atoms, 256 k-points): 11 s on 4 vCPUs (AMD EPYC).", "Together these used 84 vCPU-seconds."]}}